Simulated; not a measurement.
{"formula": "Dy3Ga5O12", "space_group": "Ia-3d", "property": "relaxed structure and ground state", "method": {"name": "revPBE+D3", "program": "our DFT code", "in_general": "The crystal is relaxed with density functional theory in our DFT code, a plane-wave PAW code, using revPBE+D3, with spin. That is revPBE, a GGA functional, with the D3(BJ) correction for dispersion forces. DFT starts from a learned potential's guess (PET-MAD or PET-OMat) where that lies near the starting structure, and from the starting structure too where the guess goes far. A few collinear magnetic orders are tried wherever a moment survives, and the relaxation keeps the starting symmetry unless such an order lowers it. All this is at 0 K, for perfectly ordered crystals, without zero-point energy, spin–orbit coupling or a Hubbard U.", "caveats": ["Holding 4f in the core can leave false steps in formation energy against La and Lu, which keep it in the valence. We haven't measured them in revPBE+D3. A frozen 4f shell overstates the lanthanides' contraction. In our r²SCAN tests against measured cells, insulators' volumes were typically 2% too large with Pr or Nd and 1 to 2% too small with Dy to Tm, against 0.5% too large with Y, La or Lu.", "Our PAW files hold the 4f electrons of Dy in the core, as those of a trivalent ion, so its 4f moments and levels are left out unless a method treats that shell by name."]}, "notes": ["Dy is calculated as trivalent, with its 4f electrons held in the core, so their moment and levels are left out. Its PAW file is pslibrary's, regenerated by Quantum ESPRESSO 7.5's atomic code with an added f projector that was set by agreement with VASP.", "Holding 4f in the core can leave false steps in formation energy against La and Lu, which keep it in the valence. We haven't measured them in revPBE+D3. A frozen 4f shell overstates the lanthanides' contraction. In our r²SCAN tests against measured cells, insulators' volumes were typically 2% too large with Pr or Nd and 1 to 2% too small with Dy to Tm, against 0.5% too large with Y, La or Lu."], "values": {"volume_Å3_per_atom": 11.74, "density_g_per_cm3": 7.27, "formation_energy_eV_per_atom": -2.545, "band_gap_eV": 3.49, "least_direct_gap_eV": 3.49, "magnetic_order_without_4f_moments": "none"}, "structure": {"cell": {"a": 12.338}, "sites": [["Dy", "24c", 0.125, 0, 0.25], ["Ga", "16a", 0, 0, 0], ["Ga", "24d", 0.375, 0, 0.25], ["O", "96h", 0.0273, 0.0566, 0.6501]], "relaxed_in": "revPBE+D3", "starting_structure": "a measured one from the Crystallography Open Database", "before_relaxation": {"space_group": "Ia-3d", "cell": {"a": 12.306}, "sites": [["Dy", "24c", 0.125, 0, 0.25], ["Ga", "16a", 0, 0, 0], ["Ga", "24d", 0.375, 0, 0.25], ["O", "96h", 0.0278, 0.0549, 0.6499]]}}, "measured": ["Measured at 300 K: a = 12.306 Å (Patzke et al., Zeitschrift für Kristallographie - New Crystal Structures 214, 143, 1999; COD 8101510). The relaxed volume is 0.8% larger. In the measured cell, the relaxed fractional coordinates put every atom within 0.03 Å of its measured place."], "notes_on_the_results": {"notes": ["Relaxed Dy₃Ga₅O₁₂: space group Ia-3d, 80 atoms in the primitive cell, 11.74 Å³ per atom, 7.27 g/cm³", "Neighbours: Dy has 8 O (4 at 2.35 and 4 at 2.43 Å). Ga1 has 6 O at 2.01 Å [GaO₆ octahedron, angles 84 to 96°]. Ga2 has 4 O at 1.86 Å [GaO₄ tetrahedron, angles 99 to 115°]. O has 2 Ga at 1.86 and 2.01 Å (126° apart) and 2 Dy at 2.35 and 2.43 Å. The shortest Dy–Ga distance is 3.08 Å, Ga–Ga 3.45 Å and Dy–Dy 3.78 Å.", "Formation energy: −2.545 eV per atom, from hcp Dy (space group P6_3/mmc), α-Ga (space group Cmce) and O₂ molecules.", "Magnetism: no moments survive from a start with parallel spins. Dy's 4f moment is left out, since its 4f electrons are held in the core.", "Band gap (revPBE+D3): 3.49 eV, direct, at Γ."]}, "run_times": {"this_calculation": ["The learned potential PET-OMat, first guess at the structure, which DFT may not use (80 atoms): 10 s on 4 vCPUs (AMD EPYC).", "Our DFT code, revPBE+D3 single point, 2 runs (80 atoms): 14 s (4×4×4 k-mesh) and 60 s (3×3×3 k-mesh, spin-polarised) on 16 vCPUs.", "Our DFT code, revPBE+D3 relaxation (80 atoms, 3×3×3 k-mesh, 5 steps): 43 s on 16 vCPUs (AMD EPYC).", "Our DFT code, revPBE+D3 single point with band energies, 3 runs (80 atoms, 3×3×3 k-mesh): from 19 s (bands at 2 k-points) to 28 s (bands at 8 k-points) on 16 vCPUs (AMD EPYC), summing to 67 s.", "s-dftd3, D3 dispersion energies at several volumes (80 atoms): 2 s on 4 vCPUs (AMD EPYC).", "Together these used 50 vCPU-minutes."]}}